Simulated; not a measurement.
{"material": "amorphous SiO₂/largely crystalline HfO₂ with an oxide layer of 50% Sc and 50% V", "family": "dipole layers between amorphous silica and largely crystalline hafnia", "design": {"dopant": "Sc", "codopant": "V", "share": 50}, "added_cations_1e14_per_cm2": {"Sc": 3.63, "V": 3.63}, "method": "Learned potentials made this structure. NEP89 quenched the two films, and PET-MAD relaxed them, and then, with every mass set to 25 u, melted the middle of the stack at 5000 K, held it at 3200 K for 4.5 ps, cooled it to 1400 K in 9 ps and then to 100 K, and relaxed it. r²SCAN at 500 eV (PAW, Γ point, dipole correction) then relaxed it for up to 12 steps, towards 0.12 eV/Å. Atoms tagged 0 stayed where the potentials put them, and those tagged 2 moved as one body. The undoped stacks' and crystalline oxides' values were calculated beforehand in the DFT code, with the same PAW files. A threshold shift is the vacuum step of a blank, which is the same stack with a layer of HfO₂, less this stack's.", "check_against_measurements": "This method missed its check: for six elements, differences between mean shifts were 0.32 V off, where 0.25 was allowed and predicting no change gives 0.44. That supports a large change's direction, and not its size. The other quantities are unchecked. Measured with Sc alone, in other stacks: −0.05 V for a whole film of its oxide, with fixed charge taken out (Adachi et al., ECS Transactions 11(4), 157, 2007). No measured shift was compared for V.", "limits": "There is no silicon channel, gate metal or fixed charge, and the layer was put at the interface by hand. The potentials have no explicit long-range electrostatics. PET-MAD's energies favour large dipoles more than r²SCAN's do, so it probably exaggerates differences between layers. The slab's free faces can set its gap. The melt's height is fixed by an assumed volume for each oxide, which the added thickness mostly repeats.", "note": "This is one small glass. Its step scatters from glass to glass by 0.6 to 1.2 V, depending on the layer, so only the mean of many is a prediction. A state's shares are as the DFT code divides it among the atoms, and another division would give other shares.", "zero_of_the_shifts": "The blank only adds HfO₂ to HfO₂, which should shift nothing, yet its vacuum step lies 0.26 ± 0.05 V from that of the stack with no layer, for an unknown cause. So the zero of these shifts is unsure by about that much, and those from the blank were mostly more negative than the measured ones. This layer's mean shift is negative from the blank and positive from the stack with no layer, so the calculation doesn't show which way it moves a threshold.", "threshold_shift_of_all_cells_V": {"mean": -0.174, "standard_error": 0.071, "cells": 126, "mean_from_the_stack_with_no_layer": 0.092}, "r2SCAN": {"vacuum_step_hafnia_less_silica_eV": -1.079, "slab_gap_eV": 2.277, "highest_filled_state_shares": {"O": 0.95, "Si": 0.0, "Hf": 0.05, "Sc": 0.0, "V": 0.0}, "lowest_empty_state_shares": {"O": 0.28, "Si": 0.0, "Hf": 0.02, "Sc": 0.01, "V": 0.7}, "threshold_shift_V": -0.465, "largest_force_left_eV_per_angstrom": 0.097, "dopants": {"Sc": {"effective_coordination_number": 5.17, "oxygen_bond_angstrom": 2.106, "share_of_its_oxygens_on_Si": 0.14, "share_of_its_oxygens_on_Hf": 0.67}, "V": {"effective_coordination_number": 3.79, "oxygen_bond_angstrom": 1.709, "share_of_its_oxygens_on_Si": 0.07, "share_of_its_oxygens_on_Hf": 0.43}}, "Si_O_Si_bridges": 46, "oxygens_on_one_Si": 4, "O_O_bonds": 0}, "structure_from_the_learned_potentials": {"cell_angstrom": [10.5, 10.5, 29.0], "elements": "O Si Si Si O O O Si O O O O O O O Si O O Si Si O O Si O O Si O O Si O Si O Si O Si O O O Si O O O O O Si Si O O O Si O O O O Si O O Si O O O O O Si O Si O Si Si Si O O O O O Hf O Hf O O Hf Hf Hf Hf Hf O O O Hf O O O O Hf O Hf O O O O O O O O O O O O O Hf O Hf Hf O Hf Hf O O O O Hf Hf O O O Hf O O Hf O Hf Hf Hf O O O Hf O O O O Hf O O O O O O O O O Sc V O O O O V V O O Sc Sc V O O Sc O", "tags": "111010100110101011000100100011101000011111101111011010101000010100111010111121111111212121222221221212221222122122211111211122211122221122122121111111111111111111111111", "positions_angstrom": [[1.101, 4.232, 14.359], [6.316, 9.607, 10.224], [1.847, 0.998, 13.012], [6.634, 8.382, 7.303], [6.022, 0.7, 13.157], [3.826, 2.789, 8.618], [7.401, 0.277, 10.432], [9.465, 2.589, 8.071], [0.504, 2.255, 7.607], [8.778, 0.682, 16.411], [0.419, 8.778, 10.148], [0.215, 10.23, 7.564], [4.957, 10.358, 10.856], [9.564, 5.928, 5.883], [3.496, 0.811, 13.158], [0.152, 10.073, 5.929], [2.343, 4.947, 11.945], [6.108, 3.553, 13.176], [8.408, 1.641, 5.634], [4.251, 2.934, 7.078], [5.741, 6.997, 7.305], [4.699, 8.844, 12.918], [5.97, 5.375, 7.226], [7.142, 5.053, 6.162], [7.702, 4.966, 11.563], [5.689, 0.572, 5.896], [8.088, 7.968, 6.76], [10.138, 7.206, 8.194], [1.201, 4.048, 12.764], [3.586, 7.224, 11.203], [6.189, 4.664, 12.005], [8.391, 1.663, 7.269], [4.851, 4.104, 9.367], [6.766, 9.087, 8.745], [2.854, 0.858, 5.942], [1.548, 0.157, 5.27], [4.211, 0.313, 5.226], [1.228, 0.789, 9.76], [0.109, 7.256, 9.729], [8.029, 2.098, 12.209], [5.411, 3.815, 10.844], [5.884, 5.119, 15.294], [3.73, 5.244, 9.571], [4.683, 4.481, 6.779], [0.609, 10.218, 10.807], [4.996, 7.582, 11.906], [5.529, 6.112, 12.499], [9.105, 2.262, 9.658], [3.076, 2.492, 6.017], [6.842, 2.112, 13.328], [1.445, 6.377, 9.898], [6.43, 4.784, 8.662], [9.475, 6.68, 10.73], [9.149, 4.119, 7.674], [9.113, 5.666, 11.932], [2.651, 0.53, 7.552], [6.229, 8.149, 10.995], [9.586, 7.378, 6.66], [9.504, 0.503, 5.235], [8.792, 3.213, 5.235], [6.974, 1.133, 5.045], [0.854, 0.776, 14.238], [6.045, 9.573, 6.39], [4.712, 10.44, 12.502], [5.433, 1.809, 6.933], [8.686, 4.574, 6.18], [1.55, 2.486, 12.39], [8.558, 1.304, 10.878], [2.754, 5.911, 10.7], [1.196, 0.878, 8.186], [9.74, 0.337, 11.37], [10.424, 8.464, 5.763], [8.723, 2.587, 20.208], [5.27, 10.331, 20.09], [1.671, 2.594, 20.281], [8.787, 6.607, 18.493], [10.489, 1.221, 22.14], [3.518, 3.963, 19.835], [5.256, 7.826, 20.29], [1.695, 5.08, 20.036], [7.114, 3.806, 16.337], [10.468, 3.932, 19.765], [0.046, 9.176, 19.785], [7.0, 9.213, 19.792], [6.989, 5.0, 23.528], [8.887, 4.132, 15.908], [5.24, 8.952, 23.892], [5.373, 2.627, 20.279], [5.241, 7.584, 22.422], [10.493, 5.239, 18.063], [3.485, 3.749, 21.942], [6.989, 6.467, 22.134], [10.492, 3.749, 21.945], [10.489, 4.998, 23.531], [3.487, 1.22, 22.137], [8.861, 1.206, 18.383], [5.236, 3.702, 23.893], [1.742, 8.948, 23.894], [7.031, 7.745, 18.4], [10.488, 6.468, 22.138], [6.89, 0.059, 18.076], [1.741, 3.701, 23.905], [1.738, 0.891, 23.955], [8.739, 0.895, 23.953], [3.711, 10.457, 18.117], [8.735, 6.146, 23.952], [6.996, 3.747, 21.945], [5.24, 0.893, 23.947], [5.349, 5.099, 20.065], [5.24, 2.334, 22.421], [6.996, 8.997, 21.939], [1.754, 1.357, 18.577], [1.738, 7.583, 22.419], [1.738, 6.145, 23.952], [8.74, 7.585, 22.42], [1.786, 6.512, 18.619], [5.134, 1.572, 16.571], [0.016, 7.76, 18.358], [0.031, 2.499, 18.293], [1.715, 7.842, 20.299], [10.489, 10.245, 23.525], [3.54, 9.198, 19.868], [1.828, 10.368, 19.958], [3.547, 5.324, 18.332], [3.491, 6.469, 22.137], [6.991, 10.248, 23.524], [10.491, 8.997, 21.938], [8.772, 10.333, 19.863], [7.045, 3.945, 19.791], [8.784, 7.836, 20.247], [1.738, 2.336, 22.428], [8.741, 2.338, 22.426], [3.488, 10.244, 23.524], [8.744, 3.703, 23.903], [0.142, 10.486, 18.076], [5.13, 7.155, 16.64], [3.488, 4.997, 23.529], [6.993, 1.219, 22.134], [4.66, 9.812, 15.587], [5.241, 6.145, 23.955], [8.742, 8.951, 23.895], [5.205, 6.564, 18.655], [3.488, 8.996, 21.937], [3.46, 7.798, 18.461], [9.208, 9.041, 14.772], [8.823, 6.512, 13.32], [1.791, 6.289, 16.523], [8.724, 5.15, 19.921], [10.259, 4.546, 12.126], [7.166, 2.64, 18.082], [2.135, 1.024, 16.451], [5.294, 1.35, 18.741], [3.805, 0.444, 16.437], [0.717, 6.882, 14.328], [6.782, 7.771, 14.692], [1.712, 8.916, 15.72], [8.954, 6.764, 16.21], [5.325, 6.71, 15.104], [2.03, 7.36, 15.193], [3.677, 6.909, 14.495], [3.488, 2.488, 18.496], [0.198, 10.408, 15.81], [0.088, 5.186, 15.767], [8.53, 7.534, 14.736], [1.639, 10.21, 12.018], [7.132, 2.117, 14.937], [6.811, 0.328, 16.024], [6.935, 5.194, 17.968]]}, "structure_after_r2SCAN": {"cell_angstrom": [10.5, 10.5, 29.0], "elements": "O Si Si Si O O O Si O O O O O O O Si O O Si Si O O Si O O Si O O Si O Si O Si O Si O O O Si O O O O O Si Si O O O Si O O O O Si O O Si O O O O O Si O Si O Si Si Si O O O O O Hf O Hf O O Hf Hf Hf Hf Hf O O O Hf O O O O Hf O Hf O O O O O O O O O O O O O Hf O Hf Hf O Hf Hf O O O O Hf Hf O O O Hf O O Hf O Hf Hf Hf O O O Hf O O O O Hf O O O O O O O O O Sc V O O O O V V O O Sc Sc V O O Sc O", "tags": "111010100110101011000100100011101000011111101111011010101000010100111010111121111111212121222221221212221222122122211111211122211122221122122121111111111111111111111111", "positions_angstrom": [[1.581, 4.042, 14.211], [6.592, 9.493, 10.277], [2.263, 0.888, 12.932], [6.634, 8.382, 7.303], [6.401, 0.539, 13.28], [3.826, 2.789, 8.618], [7.804, 0.023, 10.477], [9.465, 2.589, 8.071], [0.504, 2.255, 7.607], [9.503, 0.511, 16.333], [0.387, 8.765, 10.212], [0.215, 10.23, 7.564], [5.311, 10.296, 10.947], [9.564, 5.928, 5.883], [3.875, 0.647, 13.173], [0.152, 10.073, 5.929], [2.557, 4.905, 11.797], [6.256, 3.355, 13.162], [8.408, 1.641, 5.634], [4.251, 2.934, 7.078], [5.741, 6.997, 7.305], [5.076, 8.693, 12.954], [5.97, 5.375, 7.226], [7.142, 5.053, 6.162], [7.981, 4.758, 11.653], [5.689, 0.572, 5.896], [8.088, 7.968, 6.76], [10.138, 7.206, 8.194], [1.56, 3.877, 12.622], [3.87, 7.162, 11.233], [6.43, 4.486, 12.001], [8.391, 1.663, 7.269], [4.943, 4.073, 9.371], [6.766, 9.087, 8.745], [2.854, 0.858, 5.942], [1.548, 0.157, 5.27], [4.211, 0.313, 5.226], [1.316, 0.746, 9.745], [0.228, 7.238, 9.703], [8.198, 2.052, 12.132], [5.568, 3.749, 10.818], [6.778, 5.008, 15.185], [3.879, 5.262, 9.5], [4.683, 4.481, 6.779], [0.801, 10.179, 10.843], [5.308, 7.437, 11.918], [5.854, 5.968, 12.455], [9.207, 2.192, 9.646], [3.076, 2.492, 6.017], [7.14, 2.003, 13.348], [1.685, 6.548, 9.832], [6.43, 4.784, 8.662], [9.727, 6.429, 10.683], [9.149, 4.119, 7.674], [9.447, 5.403, 11.897], [2.651, 0.53, 7.552], [6.524, 8.015, 10.991], [9.586, 7.378, 6.66], [9.504, 0.503, 5.235], [8.792, 3.213, 5.235], [6.974, 1.133, 5.045], [1.346, 0.718, 14.213], [6.045, 9.573, 6.39], [5.108, 10.291, 12.584], [5.433, 1.809, 6.933], [8.686, 4.574, 6.18], [2.017, 2.35, 12.24], [8.806, 1.213, 10.896], [2.95, 5.954, 10.635], [1.196, 0.878, 8.186], [10.051, 0.419, 11.531], [10.424, 8.464, 5.763], [9.531, 2.328, 20.136], [6.067, 10.085, 20.036], [2.48, 2.337, 20.218], [9.604, 6.366, 18.462], [11.322, 0.963, 22.076], [4.326, 3.708, 19.774], [6.079, 7.584, 20.232], [2.512, 4.824, 19.972], [7.885, 3.631, 16.315], [11.279, 3.685, 19.705], [0.848, 8.926, 19.721], [7.802, 8.973, 19.735], [7.822, 4.742, 23.464], [9.665, 3.885, 15.948], [6.074, 8.694, 23.829], [6.19, 2.372, 20.215], [6.074, 7.326, 22.358], [11.291, 5.001, 18.027], [4.318, 3.491, 21.879], [7.822, 6.21, 22.07], [11.326, 3.491, 21.882], [11.322, 4.74, 23.467], [4.32, 0.962, 22.073], [9.641, 0.979, 18.342], [6.07, 3.445, 23.829], [2.575, 8.69, 23.83], [7.858, 7.505, 18.36], [11.321, 6.21, 22.074], [7.675, -0.187, 18.014], [2.574, 3.444, 23.841], [2.572, 0.633, 23.891], [9.572, 0.637, 23.89], [4.474, 10.203, 18.062], [9.569, 5.888, 23.888], [7.829, 3.489, 21.881], [6.073, 0.635, 23.883], [6.152, 4.853, 20.038], [6.073, 2.076, 22.358], [7.83, 8.739, 21.875], [2.54, 1.107, 18.522], [2.572, 7.325, 22.356], [2.571, 5.887, 23.888], [9.573, 7.327, 22.356], [2.602, 6.263, 18.562], [5.886, 1.326, 16.533], [0.827, 7.524, 18.287], [0.828, 2.26, 18.234], [2.528, 7.586, 20.23], [11.322, 9.987, 23.462], [4.342, 8.946, 19.808], [2.62, 10.111, 19.892], [4.368, 5.066, 18.267], [4.324, 6.211, 22.074], [7.825, 9.991, 23.46], [11.324, 8.74, 21.874], [9.569, 10.083, 19.804], [7.843, 3.695, 19.745], [9.62, 7.584, 20.19], [2.572, 2.078, 22.365], [9.574, 2.08, 22.363], [4.322, 9.987, 23.46], [9.578, 3.445, 23.84], [0.897, 10.256, 18.012], [5.961, 6.96, 16.628], [4.321, 4.74, 23.465], [7.826, 0.962, 22.071], [5.381, 9.572, 15.546], [6.074, 5.887, 23.891], [9.576, 8.694, 23.832], [6.024, 6.309, 18.624], [4.322, 8.739, 21.874], [4.273, 7.542, 18.407], [9.994, 8.809, 14.708], [9.43, 6.258, 13.307], [2.531, 6.081, 16.466], [9.527, 4.894, 19.87], [10.562, 4.24, 12.019], [7.936, 2.403, 18.024], [2.884, 0.809, 16.382], [6.09, 1.093, 18.682], [4.549, 0.213, 16.394], [1.467, 6.697, 14.262], [7.512, 7.693, 14.654], [2.44, 8.735, 15.664], [9.695, 6.545, 16.147], [6.105, 6.566, 15.078], [2.764, 7.173, 15.15], [4.425, 6.692, 14.53], [4.281, 2.228, 18.445], [0.913, 10.224, 15.776], [0.81, 4.994, 15.729], [9.245, 7.342, 14.692], [1.969, 10.114, 11.931], [7.72, 2.031, 14.868], [7.571, 0.158, 15.964], [7.702, 4.97, 17.94]]}, "run_times": ["melt and quench of 2 cells with the learned potential PET-MAD, 64 runs (168 atoms): 1,994 to 5,073 s each on 4 vCPUs (AMD EPYC, Intel Xeon).", "r²SCAN relaxation, 128 runs (168 atoms): 128 to 999 s each on 16 vCPUs (AMD EPYC, Intel Xeon).", "HSE06 single point, 4 runs (168 atoms): 721 to 1,553 s each on 16 vCPUs (AMD EPYC, Intel Xeon)."]}